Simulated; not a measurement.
{"formula": "LiBrO3", "space_group": "P2_1", "property": "one free layer's structure and bands, and the energy to peel it off the crystal", "method": {"name": "r²SCAN+rVV10, with HSE06 for the gap that is marked so", "program": "dft", "known_error": "In our tests its exfoliation energies lay within the wide scatter of measurements for three crystals and 35% under the one measurement for a fourth, the gaps of 11 monolayers were on average a fifth narrower than tunnelling spectra give on a substrate (which itself narrows them), and the ionisation energies of three dichalcogenides were within 0.15 eV of the usual values on a substrate, so that with the narrow gaps their affinities came out 0.4 to 0.6 eV too large, while wide-gap BN's ionisation energy was 1.5 eV too small. Those tests were all without HSE06."}, "notes": ["Energies are for each Å² that the layer has in the crystal.", "Here k is in the reciprocal vectors of the layer's cell.", "The layer's values leave out spin–orbit coupling.", "The shortest contact between the crystal's layers is O–O.", "The layer was relaxed with about 14 Å of vacuum between its images, keeping its symmetry, and wasn't tested for distortions or unstable vibrations.", "The space group and the ground state are the bulk crystal's, as are the sizes of the errors in the later notes, though their warnings about the method hold for the layer too.", "The remaining notes are on the crystal's structure and ground state.", "The gap in r²SCAN+rVV10 is typically 20 to 30% too narrow, by our tests."], "caution": "Some of these results are doubtful; see the notes after them.", "values": {"exfoliation_energy_meV_per_Å2": null, "exfoliation_energy_without_relaxing_the_layer_meV_per_Å2": 21.5, "layer_band_gap_eV": null, "layer_spacing_in_the_crystal_Å": 5.45, "shortest_contact_between_layers_Å": 3.0}, "structure": {"free_layer": {"layer_group_in_its_standard_setting": "p2_111", "cell": {"a": 4.626, "b": 4.637, "gamma": 90.0}, "columns": ["element", "x", "y", "height_Å"], "atoms": [["Li", 0.4685, 0.1968, -0.03], ["Li", 0.9685, 0.8032, 0.03], ["Br", 0.9874, 0.3189, -1.953], ["Br", 0.4874, 0.6811, 1.953], ["O", 0.3386, 0.2603, -1.891], ["O", 0.9403, 0.6699, -1.852], ["O", 0.8854, 0.2109, -0.412], ["O", 0.3854, 0.7891, 0.412], ["O", 0.4403, 0.3301, 1.852], ["O", 0.8386, 0.7397, 1.891]], "relaxed_in": "r²SCAN+rVV10"}, "bulk_crystal": {"cell": {"a": 5.45, "b": 4.971, "c": 5.491, "beta": 96.87}, "sites": [["Li", "2a", 0.1876, 0, 0.5018], ["Br", "2a", 0.2526, 0.5041, 0.153], ["O", "2a", 0.1043, 0.6483, 0.3698], ["O", "2a", 0.1955, 0.1819, 0.1929], ["O", "2a", 0.4536, 0.0556, 0.7534]], "relaxed_in": "r²SCAN+rVV10", "starting_structure": "a calculated one from the Alexandria database"}}, "ground_state": {"method": "r²SCAN+rVV10", "program": "dft", "energy_above_hull_meV_per_atom": 92, "magnetic_order": "none"}, "notes_on_the_results": {"notes": ["The state of the free layer is in doubt, since its cell was still changing at our limit on its steps. So the relaxed layer's figures are unreliable, and none is given as a value. Its structure is given as its runs left it.", "The layer changes its shape when it's freed, with atoms moving by up to 0.6 Å.", "The layer's gap comes out indirect, with its valence top at a point near k = (0.44, 0.5) and its conduction bottom at S, but by under 0.1 eV, too little for the method to settle.", "In HSE06, by the DFT code, at the same positions and without spin–orbit coupling, the layer's gap is 6.37 eV, indirect by 0.10 eV. The crystal's gap in HSE06 is 6.44 eV.", "The remaining notes are on the crystal's structure and ground state.", "Another structure of this formula, one built by analogy with a form of LiIO₃, in space group P6_3, lies 33 meV per atom below the crystal."]}, "run_times": {"this_property": ["r²SCAN+rVV10 single point, 5 runs (10 atoms): from 10 s to 21 s (both of those: 5×5×5 k-mesh) on 4 vCPUs (Intel Xeon), summing to 68 s.", "r²SCAN+rVV10 relaxation in a fixed cell, 11 runs (10 atoms, 25 k-points, cell with vacuum): from 5 s (7 steps) to 11 s (8 steps) on 16 vCPUs, summing to 88 s.", "r²SCAN+rVV10 single point with band energies (10 atoms, 25 k-points, bands at 63 k-points, cell with vacuum): 11 s on 16 vCPUs (Intel Xeon).", "r²SCAN+rVV10 single point with band energies, 2 runs (10 atoms, 25 k-points, cell with vacuum): 30 s (bands at 27 k-points) and 32 s (bands at 29 k-points) on 4 vCPUs (Intel Xeon).", "HSE06 single point with band energies, 2 runs (10 atoms): 11 s (36 k-points, bands at 7 k-points) and 20 s (18 k-points, bands at 3 k-points, cell with vacuum) on 16 vCPUs (Intel Xeon).", "Together these used 43 vCPU-minutes."]}}